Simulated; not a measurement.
{"formula": "Sc5Si2Te", "space_group": "I4/mcm", "property": "magnetic ground state among collinear orders", "method": {"name": "r²SCAN", "program": "dft", "known_error": "On metals with no moment on V to Ni or in an f shell in our tests, it told rightly whether a magnet has a net moment or is an antiferromagnet in 4 of 7, gave moments to 7 of 18 that have no magnetic order, and made weak magnets' moments several times too large. Its competing phases and elements may have used one too. Put on one zero, their energies agreed within 0.13 meV per atom in nine of ten, but about one magnetic run in fifty ended in another state."}, "notes": ["The moments are spins alone, and a site's is that within a sphere whose radius is about 0.4 of its atom's shortest bond.", "A label such as Sc1 counts that element's sites, in the structure's order.", "The values with spin–orbit coupling rest on a further run, with no atom moved and the spins started along c. All the others leave it out.", "The polarisation is averaged over about 0.1 eV.", "r²SCAN can give a metal moments that are too large, or that the real one lacks, and can choose the wrong order."], "caution": "Some of these results are doubtful; see the notes after them.", "structure": {"cell": {"a": 7.129, "c": 13.013}, "sites": [["Sc", "4c", 0, 0, 0], ["Sc", "16l", 0.1642, 0.6642, 0.1405], ["Si", "8h", 0.3683, 0.8683, 0], ["Te", "4a", 0, 0, 0.25]], "relaxed_in": "r²SCAN", "starting_structure": "a calculated one from the Alexandria database"}, "values": {"magnetic_order": "ferromagnetic", "kind_of_order_is_decided_in_this_method": true, "net_moment_μB_per_formula_unit": 3.12, "magnetisation_T": 0.22, "site_moments_μB": {"Sc1": 0.46, "Sc2": 0.31, "Si": -0.04}, "spin_polarisation_at_fermi_level_percent": 44, "with_spin_orbit": {"sizes_of_spin_moments_μB": {"Sc": {"from": 0.31, "to": 0.46}}, "net_spin_moment_μB_per_formula_unit": 3.17}, "without_it_on_the_same_k_points": {"sizes_of_spin_moments_μB": {"Sc": {"from": 0.31, "to": 0.46}}, "net_spin_moment_μB_per_formula_unit": 3.17}, "list_of_orders": [{"order": "parallel spins", "energy_meV_per_magnetic_atom": 0}, {"order": "spins opposed in none of the Sc2–Sc2 pairs at 3.31 Å, all at 3.66 Å, none at 3.69 Å, none at 5.57 Å and none of the bridged Sc2–Sc2 pairs at 5.79 Å (0.2 μB on only 4/5 of the Sc)", "energy_meV_per_magnetic_atom": 28}, {"order": "spins opposed in all of the Sc2–Sc2 pairs at 3.31 Å, none at 3.66 Å, half at 3.69 Å, half at 5.57 Å and all of the bridged Sc2–Sc2 pairs at 5.79 Å (0.2 μB on only 2/5 of the Sc)", "energy_meV_per_magnetic_atom": 33}]}, "ground_state": {"method": "r²SCAN", "program": "dft", "energy_above_hull_meV_per_atom": 46}, "notes_on_the_results": {"notes": ["By their coarse meshes of k-points, the list's energies can be several meV off.", "The pairs that Te bridges at over 140° are Sc–Te–Sc at 5.79 Å (147°) and 6.51 Å (180°).", "This is the lowest state found from 15 collinear starts. The list's distances and energies, per Sc, are from rougher runs with fewer k-points, on the structure relaxed from parallel spins. The list leaves out further states, from +34 up."]}}